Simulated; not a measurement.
{"material": "Ag(111) on CaMoO₄(001) (scheelite structure)", "family": "metal films on oxides and halides", "design": {"metal": "Ag(111)", "substrate": "CaMoO4(001)"}, "interface": "Ag(111) on CaMoO₄(001) (scheelite structure)", "metal_structure": "fcc", "model": "A clean film on a clean face, at 0 K. It is strained to a common cell with at least six of its atoms to a layer, and never to a smaller one or a multiple of that, even where the two lattices match, so it usually meets the face at many different sites. The work of adhesion is the work to part them, or twice the metal's surface energy if that is less. The contact angle follows from it by the Young–Dupré equation.", "method": "r²SCAN+rVV10 with PAW at 450 eV, in the DFT code. The learned potential PET-MAD searched for the face's reconstruction and the film's placing, and DFT relaxed the lowest that it found, with the ceramic's lower half held and the film's outer layers rigid. There is no dipole correction. Each material's crystal and surface energy, and an insulator's band edges, were calculated once beforehand, and aren't among this design's timed runs.", "check_against_measurements": {"summary": "The work of adhesion was compared with published wetting, mostly read at second hand (Harding 1970, Ogino 1973, Li 1992, Gladkikh 2015, and others). Nearly all is of liquid drops, whose works were divided by 0.78, the median ratio of the liquids' measured tensions to the calculated surface energies. On 46 pairs, changes were 0.73 J/m² off, against 0.84 for predicting none, but changes of substrate alone were no better than predicting none, and Fe, Co and Ni on silica came out about 1 J/m² too low. So the least change is supported only for a change of metal. A single contact angle, fitted to all pairs, does better, at 0.60. Pairs that reacted in the laboratory were left out, though some are allowed here, such as Ti on MgO. The angle was not scored, and the height and the barrier are unchecked. Three pairs that were found later, on Y₂O₃ and BaTiO₃, were missed by 0.4 to 0.6 J/m², and leave those figures nearly as they are. Only 16 of the listed crystals were compared, so the rest are unchecked, as are films of Sb, Bi and compounds.", "properties": {"work of adhesion": {"bar": "missed, with an error in a change of 0.73 J/m² where at most 0.45 was allowed, and 73% of signs right where 80% were needed", "least_change_taken_as_resolved": "0.8 J/m²"}}, "failed": {"a work of adhesion's change between two substrates": "an error in a change of 0.68 J/m², against a bar of 0.45 and 0.60 for predicting no change"}}, "known_limit": "The work to part is the strained film's, while the metal's surface energy is the unstrained one. The contact angle, the cap on the work of adhesion and any interface energy therefore mix the two, and may be biased where the strain changes the film's area by over 5%, as it does in this cell. The size of that bias wasn't calculated.", "warnings": ["A barrier below about 1 eV may be no barrier at all, since r²SCAN's Fermi level stops near its own conduction edge, which lies up to 0.8 eV below HSE06's.", "There is no Hubbard U, and no spin unless the metal is a magnet, so electrons that pass to the oxide's cations are poorly described."], "work_of_adhesion_J_per_m2": 0.5, "work_to_part_J_per_m2": 0.5, "work_to_part_before_sides_relax_J_per_m2": 0.52, "work_to_part_by_PET_MAD_J_per_m2": 0.34, "given_back_as_sides_relax_J_per_m2": {"film": 0.0, "ceramic": 0.02}, "contact_angle_degrees": 127, "metal_surface_energy_J_per_m2": 1.24, "ceramic_surface_energy_mean_of_both_faces_J_per_m2": 0.72, "first_layer_above_highest_ceramic_atom_angstrom": 2.45, "first_layer_to_nearest_ceramic_atom": {"Ag–O": {"least_angstrom": 2.49, "mean_angstrom": 2.88, "film_atoms": 14, "film_atoms_near_the_least": 6, "near_means_within_angstrom": 0.35}, "Ag–Ca": {"least_angstrom": 3.66, "mean_angstrom": 3.94, "film_atoms": 14, "film_atoms_near_the_least": 10, "near_means_within_angstrom": 0.35}, "Ag–Mo": {"least_angstrom": 3.75, "mean_angstrom": 4.03, "film_atoms": 14, "film_atoms_near_the_least": 8, "near_means_within_angstrom": 0.35}}, "in_the_top_angstrom_of_a_cell_of_the_bare_face": "2 O and 1 Mo", "area_angstrom2": 108.2, "film_principal_strains": [0.0422, 0.0315], "angle_as_laid_between_film_shortest_in_plane_bond_and_face_shortest_repeat_degrees": 0.0, "k_mesh": [5, 2, 1], "electron_barrier_with_HSE06_edges_eV": 0.56, "ceramic_HSE06_gap_on_its_mesh_eV": 4.86, "barrier_range_over_the_middle_atoms_eV": 0.13, "barrier_definition": "The bulk's HSE06 conduction edge, lined up on the electrostatic potential at the slab's middle atoms, less the slab's r²SCAN+rVV10 Fermi level. The range is the span of those atoms' line-ups. That span is between single sites of a thin, relaxed slab, and isn't the mean's error. In 173 test designs the innermost atoms alone moved the mean by at most about 0.25 eV.", "bulk_HSE06_and_r2SCAN_edges_seconds_on_16_CPUs": 61, "crystals": ["CaMoO₄ is indexed in I41/a, with a = 5.202 Å, c = 11.306 Å, as DFT relaxed it. It started from the Crystallography Open Database's entry 1570754, which PET-MAD relaxed first."], "structure_relaxed_by_PET_MAD": {"cell_angstrom": [[5.202, 0.0, 0.0], [0.0, 20.808, 0.0], [0.0, 0.0, 30.83]], "elements": ["O", "O", "O", "O", "O", "O", "O", "O", "Ca", "Ca", "Ca", "Ca", "Mo", "Mo", "Mo", "Mo", "O", "O", "O", "O", "O", "O", "O", "O", "O", "O", "O", "O", "O", "O", "O", "O", "Ca", "Ca", "Ca", "Ca", "Mo", "Mo", "Mo", "Mo", "O", "O", "O", "O", "O", "O", "O", "O", "O", "O", "O", "O", "O", "O", "O", "O", "Ca", "Ca", "Ca", "Ca", "Mo", "Mo", "Mo", "Mo", "O", "O", "O", "O", "O", "O", "O", "O", "O", "O", "O", "O", "O", "O", "O", "O", "Ca", "Ca", "Ca", "Ca", "Mo", "Mo", "Mo", "Mo", "O", "O", "O", "O", "O", "O", "O", "O", "Ag", "Ag", "Ag", "Ag", "Ag", "Ag", "Ag", "Ag", "Ag", "Ag", "Ag", "Ag", "Ag", "Ag", "Ag", "Ag", "Ag", "Ag", "Ag", "Ag", "Ag", "Ag", "Ag", "Ag", "Ag", "Ag", "Ag", "Ag", "Ag", "Ag", "Ag", "Ag", "Ag", "Ag", "Ag", "Ag", "Ag", "Ag", "Ag", "Ag", "Ag", "Ag", "Ag", "Ag", "Ag", "Ag", "Ag", "Ag", "Ag", "Ag", "Ag", "Ag", "Ag", "Ag", "Ag", "Ag"], "positions_angstrom": [[0.867, 3.76, 5.501], [0.867, 8.962, 5.501], [0.867, 14.164, 5.501], [0.867, 19.366, 5.501], [4.338, 1.443, 5.5], [4.338, 6.645, 5.5], [4.338, 11.847, 5.5], [4.338, 17.049, 5.5], [2.602, -0.0, 6.517], [2.602, 5.202, 6.517], [2.602, 10.404, 6.517], [2.602, 15.606, 6.517], [0.002, 2.601, 6.484], [0.002, 7.803, 6.484], [0.002, 13.005, 6.484], [0.002, 18.207, 6.484], [3.912, 3.489, 7.385], [3.912, 8.691, 7.385], [3.912, 13.893, 7.385], [3.912, 19.095, 7.385], [1.293, 1.712, 7.385], [1.293, 6.914, 7.385], [1.293, 12.116, 7.385], [1.293, 17.318, 7.385], [1.252, 4.361, 8.304], [1.252, 9.563, 8.304], [1.252, 14.765, 8.304], [1.252, 19.967, 8.304], [3.952, 0.84, 8.304], [3.952, 6.042, 8.304], [3.952, 11.244, 8.304], [3.952, 16.446, 8.304], [2.602, 2.601, 9.239], [2.602, 7.803, 9.239], [2.602, 13.005, 9.239], [2.602, 18.207, 9.239], [0.001, 20.808, 9.254], [0.001, 5.202, 9.254], [0.001, 10.404, 9.254], [0.001, 15.606, 9.254], [4.408, 3.94, 10.218], [4.408, 9.142, 10.218], [4.408, 14.344, 10.218], [4.408, 19.546, 10.218], [0.794, 1.262, 10.218], [0.794, 6.464, 10.218], [0.794, 11.666, 10.218], [0.794, 16.868, 10.218], [3.402, 1.258, 11.186], [3.398, 6.46, 11.194], [3.4, 11.659, 11.202], [3.404, 16.862, 11.194], [1.797, 3.944, 11.189], [1.801, 9.147, 11.2], [1.802, 14.349, 11.19], [1.799, 19.549, 11.183], [-0.006, 2.597, 12.07], [-0.005, 7.798, 12.075], [0.002, 13.003, 12.074], [0.002, 18.206, 12.07], [2.599, 20.806, 12.13], [2.596, 5.2, 12.138], [2.6, 10.402, 12.15], [2.603, 15.605, 12.14], [3.836, 4.346, 13.107], [3.846, 9.553, 13.12], [3.853, 14.762, 13.11], [3.845, 19.959, 13.099], [1.354, 0.844, 13.101], [1.345, 6.039, 13.112], [1.352, 11.248, 13.12], [1.36, 16.458, 13.108], [1.283, 3.443, 14.058], [1.301, 8.664, 14.062], [1.318, 13.887, 14.047], [1.311, 19.074, 14.051], [3.885, 1.731, 14.059], [3.882, 6.918, 14.057], [3.898, 12.137, 14.064], [3.907, 17.355, 14.065], [5.196, 20.803, 14.849], [5.189, 5.177, 14.861], [5.199, 10.398, 14.874], [5.206, 15.619, 14.86], [2.575, 2.573, 14.937], [2.584, 7.777, 14.937], [2.612, 13.027, 14.932], [2.613, 18.228, 14.937], [1.731, 1.374, 15.936], [1.719, 6.592, 15.935], [1.748, 11.868, 15.956], [1.771, 17.058, 15.959], [3.402, 3.751, 15.962], [3.439, 8.936, 15.965], [3.475, 14.208, 15.935], [3.456, 19.425, 15.939], [9.131, 2.182, 18.401], [6.49, 0.716, 18.347], [9.116, 5.167, 18.38], [6.483, 3.702, 18.404], [9.121, 8.162, 18.367], [6.483, 6.642, 18.344], [9.122, 11.117, 18.415], [6.487, 9.624, 18.414], [9.11, 14.099, 18.343], [6.474, 12.574, 18.36], [9.134, 17.037, 18.408], [6.492, 15.568, 18.386], [9.103, 20.018, 18.343], [6.478, 18.547, 18.396], [5.631, 2.184, 20.679], [8.218, 0.691, 20.651], [5.625, 5.174, 20.673], [8.226, 3.673, 20.679], [5.618, 8.116, 20.663], [8.213, 6.656, 20.645], [5.63, 11.112, 20.69], [8.228, 9.613, 20.684], [5.613, 14.067, 20.644], [8.21, 12.61, 20.657], [5.63, 17.052, 20.691], [8.225, 15.554, 20.674], [5.616, 20.037, 20.646], [8.222, 18.543, 20.67], [7.343, 2.187, 22.977], [4.742, 0.7, 22.977], [7.343, 5.159, 22.977], [4.742, 3.673, 22.977], [7.343, 8.132, 22.977], [4.742, 6.646, 22.977], [7.343, 11.104, 22.977], [4.742, 9.618, 22.977], [7.343, 14.077, 22.977], [4.742, 12.591, 22.977], [7.343, 17.05, 22.977], [4.742, 15.563, 22.977], [7.343, 20.022, 22.977], [4.742, 18.536, 22.977], [9.077, 2.187, 25.33], [6.476, 0.7, 25.33], [9.077, 5.159, 25.33], [6.476, 3.673, 25.33], [9.077, 8.132, 25.33], [6.476, 6.646, 25.33], [9.077, 11.104, 25.33], [6.476, 9.618, 25.33], [9.077, 14.077, 25.33], [6.476, 12.591, 25.33], [9.077, 17.05, 25.33], [6.476, 15.563, 25.33], [9.077, 20.022, 25.33], [6.476, 18.536, 25.33]]}, "structure_relaxed_by_DFT": {"cell_angstrom": [[5.202, 0.0, 0.0], [0.0, 20.808, 0.0], [0.0, 0.0, 30.83]], "elements": ["O", "O", "O", "O", "O", "O", "O", "O", "Ca", "Ca", "Ca", "Ca", "Mo", "Mo", "Mo", "Mo", "O", "O", "O", "O", "O", "O", "O", "O", "O", "O", "O", "O", "O", "O", "O", "O", "Ca", "Ca", "Ca", "Ca", "Mo", "Mo", "Mo", "Mo", "O", "O", "O", "O", "O", "O", "O", "O", "O", "O", "O", "O", "O", "O", "O", "O", "Ca", "Ca", "Ca", "Ca", "Mo", "Mo", "Mo", "Mo", "O", "O", "O", "O", "O", "O", "O", "O", "O", "O", "O", "O", "O", "O", "O", "O", "Ca", "Ca", "Ca", "Ca", "Mo", "Mo", "Mo", "Mo", "O", "O", "O", "O", "O", "O", "O", "O", "Ag", "Ag", "Ag", "Ag", "Ag", "Ag", "Ag", "Ag", "Ag", "Ag", "Ag", "Ag", "Ag", "Ag", "Ag", "Ag", "Ag", "Ag", "Ag", "Ag", "Ag", "Ag", "Ag", "Ag", "Ag", "Ag", "Ag", "Ag", "Ag", "Ag", "Ag", "Ag", "Ag", "Ag", "Ag", "Ag", "Ag", "Ag", "Ag", "Ag", "Ag", "Ag", "Ag", "Ag", "Ag", "Ag", "Ag", "Ag", "Ag", "Ag", "Ag", "Ag", "Ag", "Ag", "Ag", "Ag"], "positions_angstrom": [[0.867, 3.76, 5.501], [0.867, 8.962, 5.501], [0.867, 14.164, 5.501], [0.867, 19.366, 5.501], [4.338, 1.443, 5.5], [4.338, 6.645, 5.5], [4.338, 11.847, 5.5], [4.338, 17.049, 5.5], [2.602, -0.0, 6.517], [2.602, 5.202, 6.517], [2.602, 10.404, 6.517], [2.602, 15.606, 6.517], [0.002, 2.601, 6.484], [0.002, 7.803, 6.484], [0.002, 13.005, 6.484], [0.002, 18.207, 6.484], [3.912, 3.489, 7.385], [3.912, 8.691, 7.385], [3.912, 13.893, 7.385], [3.912, 19.095, 7.385], [1.293, 1.712, 7.385], [1.293, 6.914, 7.385], [1.293, 12.116, 7.385], [1.293, 17.318, 7.385], [1.252, 4.361, 8.304], [1.252, 9.563, 8.304], [1.252, 14.765, 8.304], [1.252, 19.967, 8.304], [3.952, 0.84, 8.304], [3.952, 6.042, 8.304], [3.952, 11.244, 8.304], [3.952, 16.446, 8.304], [2.602, 2.601, 9.239], [2.602, 7.803, 9.239], [2.602, 13.005, 9.239], [2.602, 18.207, 9.239], [0.001, 20.808, 9.254], [0.001, 5.202, 9.254], [0.001, 10.404, 9.254], [0.001, 15.606, 9.254], [4.408, 3.94, 10.218], [4.408, 9.142, 10.218], [4.408, 14.344, 10.218], [4.408, 19.546, 10.218], [0.794, 1.262, 10.218], [0.794, 6.464, 10.218], [0.794, 11.666, 10.218], [0.794, 16.868, 10.218], [3.403, 1.237, 11.134], [3.402, 6.439, 11.138], [3.402, 11.64, 11.145], [3.404, 16.844, 11.141], [1.798, 3.963, 11.139], [1.8, 9.166, 11.145], [1.801, 14.368, 11.139], [1.799, 19.57, 11.133], [-0.003, 2.601, 12.096], [-0.004, 7.802, 12.1], [0.004, 13.006, 12.1], [0.006, 18.208, 12.097], [2.601, 20.807, 12.116], [2.599, 5.202, 12.121], [2.601, 10.404, 12.129], [2.603, 15.605, 12.123], [3.836, 4.335, 13.072], [3.84, 9.54, 13.082], [3.85, 14.749, 13.073], [3.846, 19.945, 13.064], [1.358, 0.864, 13.063], [1.352, 6.059, 13.07], [1.36, 11.266, 13.08], [1.366, 16.473, 13.075], [1.288, 3.486, 13.955], [1.291, 8.697, 13.953], [1.308, 13.913, 13.944], [1.311, 19.11, 13.943], [3.895, 1.703, 13.946], [3.892, 6.894, 13.943], [3.909, 12.109, 13.952], [3.916, 17.323, 13.959], [5.204, 20.811, 14.871], [5.191, 5.188, 14.884], [5.201, 10.403, 14.894], [5.214, 15.621, 14.888], [2.588, 2.584, 14.822], [2.587, 7.784, 14.815], [2.613, 13.021, 14.815], [2.619, 18.232, 14.822], [1.746, 1.42, 15.839], [1.733, 6.627, 15.831], [1.762, 11.885, 15.854], [1.778, 17.091, 15.861], [3.425, 3.73, 15.857], [3.437, 8.918, 15.857], [3.469, 14.176, 15.834], [3.463, 19.398, 15.838], [9.137, 2.179, 18.331], [6.486, 0.698, 18.284], [9.12, 5.16, 18.317], [6.485, 3.694, 18.345], [9.132, 8.152, 18.296], [6.474, 6.63, 18.283], [9.123, 11.103, 18.343], [6.489, 9.622, 18.346], [9.117, 14.092, 18.284], [6.466, 12.571, 18.293], [9.126, 17.027, 18.346], [6.483, 15.558, 18.325], [9.111, 20.02, 18.28], [6.467, 18.538, 18.325], [5.636, 2.185, 20.594], [8.218, 0.697, 20.565], [5.623, 5.172, 20.589], [8.224, 3.67, 20.587], [5.623, 8.122, 20.582], [8.215, 6.658, 20.557], [5.627, 11.111, 20.601], [8.222, 9.613, 20.592], [5.615, 14.067, 20.571], [8.21, 12.604, 20.563], [5.63, 17.053, 20.603], [8.217, 15.556, 20.586], [5.617, 20.033, 20.567], [8.217, 18.54, 20.572], [7.34, 2.189, 22.854], [4.739, 0.702, 22.854], [7.34, 5.161, 22.854], [4.739, 3.675, 22.854], [7.34, 8.134, 22.854], [4.739, 6.647, 22.854], [7.34, 11.106, 22.854], [4.739, 9.62, 22.854], [7.34, 14.079, 22.854], [4.739, 12.593, 22.854], [7.34, 17.051, 22.854], [4.739, 15.565, 22.854], [7.34, 20.024, 22.854], [4.739, 18.538, 22.854], [9.074, 2.188, 25.207], [6.473, 0.702, 25.207], [9.074, 5.161, 25.207], [6.473, 3.675, 25.207], [9.074, 8.134, 25.207], [6.473, 6.647, 25.207], [9.074, 11.106, 25.207], [6.473, 9.62, 25.207], [9.074, 14.079, 25.207], [6.473, 12.592, 25.207], [9.074, 17.051, 25.207], [6.473, 15.565, 25.207], [9.074, 20.024, 25.207], [6.473, 18.538, 25.207]]}, "run_times": ["search of a film's placings with PET-MAD (152 atoms): 186 s on 16 vCPUs (AMD EPYC).", "r²SCAN+rVV10 relaxation of a slab, 5 runs (56 to 152 atoms): 106 to 806 s each on 16 vCPUs (AMD EPYC, Intel Xeon).", "r²SCAN+rVV10 levels of a slab (152 atoms): 264 s on 16 vCPUs (AMD EPYC)."]}